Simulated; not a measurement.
{"what": "the Si 2p XPS line at a defect", "defect": "a vacancy of Si", "place": "9.3 Å into the Si from interface 2, Si(001) under Si₃N₄", "stack": "Si₃N₄ on Si(001)", "series": ["XPS lines: the Si vacancy in a stack of Si₃N₄ on Si(001), by its depth at interface 2, Si(001) under Si₃N₄"], "model": "The clean cell has 253 atoms and is 11.5 × 11.5 Å in the plane. It repeats 19 Å of Si and 10 Å of amorphous Si₃N₄, with no vacuum. In the plane the Si has r²SCAN's lattice constant (a = 5.444 Å). The film is one small network of about 2.9 g/cm³, which stands in for the glass. 12% of its atoms are H, which its band edges and permittivity leave out. The channel's atoms with one, two and three bonds to N number 1, 6 and 2 at interface 1, and 2, 5 and 3 at interface 2. The cell has one twofold N atom and one fourfold N atom. The cell is one of 48 networks that were annealed by switching bonds under a model of springs, with 18 H atoms on chosen sorts of site. The learned potential PET-MAD relaxed the lowest, and r²SCAN chose among eight for a low energy, a clean gap, a small field in the channel and a usual density. The cell was aged until 47 anneals and pushes with PET-MAD proposed nothing that r²SCAN put 0.01 eV lower. r²SCAN then relaxed its atoms and its period. A real interface has many local structures, and this is only one.", "method": "XPS binding energies by ΔSCF in VASP 6.6.1, with plane waves to 420 eV and PAW potentials, in the screened hybrid HSE06, the meta-GGA r²SCAN and the GGA PBEsol, each self-consistent. A binding energy is the total energy with one core electron taken from one atom, less the ground state's, with the atoms held. The valence electrons relax about the hole. The hole is spherical and has no spin, and the other core electrons are frozen, so there are no multiplets, spin–orbit splittings, satellites or widths. The structures were relaxed beforehand in our DFT code's HSE06. The runs have the one k-point (¼, ¼, ¼). The electron leaves the cell, and the hole's periodic images are removed by this study's own solution of Komsa and Pasquarello's model, with the layers' calculated optical permittivities. That leaves a lone hole at its nearest interface, with the thick layer on each side going on for ever, and with any layer of under 8.5 Å between them as it is. No layer has free carriers. The defect has the lowest form that a search found near its site, from starts that were built by rule or proposed by learned potentials. It's named as it was built, and its bonds show what it became. Only a few of the added and near atoms have a hole. Most near ones were picked for a bond to an added atom or for the largest change of their potential in our DFT code, so they aren't typical. Each charge has the spin that a search for lower electronic states found in our DFT code, and keeps it with the hole. Of the charges that stayed at the defect, those given are up to three that HSE06 has lowest as the Fermi level crosses the gap of Si, with the one at its top, and the neutral one of a bare O vacancy. None under −4 was tried, and those over +4 only for some impurities and added protons. The defect's own images are removed by that model too, with static permittivities, and its cell is lined up with the clean stack at the far atoms. The PAW files are H, N and Si_GW. VASP's warning from BRMIX comes once, as a charged cell's run starts from neutral atoms' densities, and is harmless there. Where mixing didn't settle, a run went on by direct minimisation, and any error from FEXCP is that first try's.", "known_errors": "Against measurements, this study's HSE06 values (r²SCAN's at metals) were off on average by 0.32 eV (28.4%) in 55 shifts of atoms at interfaces or defects (with the right sign in 50 of the 51 of 0.3 eV or more), 0.33 eV (12.1%) in 16 shifts between layers (with the right sign in 16 of the 16 of 0.3 eV or more) and 0.42 eV (42% of a typical shift of 1 eV) in 38 lines counted from another element's or from a metal's Fermi level. Our marks are 25% with nine right signs in ten for each of the first two groups, and 0.5 eV for the third. By those, the first misses. Without GeO₂'s values, whose miss led us to change Ge's PAW file, the first group was 0.29 eV (26.6%) off, and the first misses. 49 more measured values have no calculated one. A measured peak's assignment to a bonding is itself often inferred, and some were measured on another shell, as Ga's and Ge's 3d. Of the shifts in the first two groups, Si's 36 were 0.20 eV (10.8%) off. As a test of the frozen core, HSE06's shifts between gas molecules were set against all-electron ΔSCF in PySCF: Si 2p was, on average over 5 shifts, 0.26 eV (12%) too large. In r²SCAN, a cell of twice the area moved six shifts in three clean stacks by up to 0.04 eV (4% of a shift of 1 eV), and a 4 × 4 mesh of k-points by up to 0.01. A shift between two layers includes this model's interface dipole. Its error can only be judged from the band offsets, which have the functional's own error too. In our DFT code's HSE06 its barrier for holes from Si into amorphous Si₃N₄, as a mean over its interfaces, is 0.43 eV (23%) under the median of 5 laboratories' measurements. Over this study's defects the size checks average 0.02, 0.03 and 0.07 eV at charges 0, ±1 and ±2 (about 9, 3 and 6% of the initial-state changes), though far-reaching forms have none. At ±3 and ±4, where few have one, the correction for the defect's images averages 0.4 eV (25%). No higher charge has one, so those are the least sure. ", "notes": ["With the defect in charge −1, a neighbouring Si has moved into the vacant site.", "The Fermi levels given are this cell's. With the changes of HSE06's energies in a cell of twice the area, another charge is the lowest over 28% of the gap.", "An unpaired electron splits the lines of the atoms that it lies on, and the values are of the mean.", "No value is given where it wasn't run, as r²SCAN's hole had drawn electrons into an empty level. That is so in HSE06 for Si61 in charge −1.", "No value is given where the hole pulls an empty level under the filled ones, and draws electrons into it, which sudden photoemission need not do. That is so in r²SCAN and PBEsol for Si61 in charge −1."], "conventions": "A shift is positive where the binding energy is higher, and counts from a layer's mean line in the clean stack: Si 2p from that of the Si. A mean line is that of the layer's regular inner atoms, with their mean initial state and the mean screening of up to three of them. A shift's initial-state part is that of the core's Kohn–Sham level in the ground state, and its final-state part is the rest, which comes from how the hole is screened. Each binding energy is calculated as a difference from the same line in a gas, and put on an absolute scale by the measured Si 2p at 107.3 eV in SiH₄ (as given in Ozaki, arXiv:1607.05544, 2016). A shift uses no measured value. The valence edge of Si is its bulk's, at the layer's middle in the clean stack, in each functional's own bands, and a crystal's includes spin–orbit coupling. Its distance from this cell's last filled level is our DFT code's, with r²SCAN's for PBEsol. A measurement from the Fermi level is higher by that level's height over the edge. An IAO charge is an atom's charge in our DFT code's intrinsic atomic orbitals, in HSE06, without the hole. Atoms keep their numbers in the clean stack. A depth counts from the plane that divides two layers, which an interface's own atoms can lie on either side of. Both interfaces are Si(001) under Si₃N₄. Added atoms follow the last. A change is an atom's binding energy with the defect, less its own in the clean stack. Places in Å count from the defect's centre, with z across the layers. A size check is what a cell of twice the area, relaxed again, would add to a line's initial-state part, going by the potential at that atom in our DFT code's HSE06. The values don't include it.", "mean_lines_of_the_clean_stack": [{"line": "Si 2p", "layer": "Si", "inner_atoms": 81, "of_which_a_hole_counts_in_the_mean": 1, "shift_eV": "the zero", "Si 2p binding energy from the valence edge of Si, eV": {"HSE06": 99.15, "r²SCAN": 99.3, "PBEsol": 99.61}, "standard_deviation_of_their_initial_state_shifts_in_PBEsol_eV": 0.13, "slope_of_the_layer's_initial_state_shifts_along_z_in_PBEsol_eV_per_nm": 0.06, "part of the line that is screening by the other layers, in the continuum model, eV": 0.02}, {"line": "Si 2p", "layer": "amorphous Si₃N₄", "inner_atoms": 23, "of_which_a_hole_counts_in_the_mean": 3, "shift_eV": {"HSE06": 2.58, "r²SCAN": 2.67, "PBEsol": 2.37}, "Si 2p binding energy from the valence edge of Si, eV": {"HSE06": 101.73, "r²SCAN": 101.97, "PBEsol": 101.98}, "standard_deviation_of_their_initial_state_shifts_in_PBEsol_eV": 0.36, "slope_of_the_layer's_initial_state_shifts_along_z_in_PBEsol_eV_per_nm": -0.1, "part of the line that is screening by the other layers, in the continuum model, eV": -0.12}], "the_same_atoms_in_the_clean_stack": [{"atom": "Si66", "place": "7.9 Å into the Si from interface 1", "bonds_angstrom": {"Si59": 2.36, "Si75": 2.364, "Si74": 2.37, "Si58": 2.379}, "iao_charge": 0.0, "Si 2p shift, eV": {"HSE06": 0.06, "r²SCAN": 0.05, "PBEsol": 0.05}, "parts_of_PBEsol's_shift_eV": {"initial_state": 0.06, "final_state": -0.01}}, {"atom": "Si61", "place": "9.3 Å into the Si from interface 2", "bonds_angstrom": {"Si68": 2.36, "Si49": 2.365, "Si69": 2.365, "Si51": 2.368}, "iao_charge": 0.0, "Si 2p shift, eV": {"HSE06": 0.02, "r²SCAN": 0.02, "PBEsol": 0.02}, "parts_of_PBEsol's_shift_eV": {"initial_state": 0.02, "final_state": 0.0}}], "with_the_defect": [{"charge": "0", "net_spin_moment_mu_B": 0, "Fermi levels at which our DFT code's HSE06 has it lowest of the charges that stayed at the defect, in eV over the valence edge of Si where that layer comes nearest, in a gap of 1.13 eV": [0.13, 0.69], "place": "9.3 Å into the Si from interface 2", "atoms_with_a_hole": [{"atom": "Si66", "which": "2.1 Å from the defect's centre", "place": "8.2 Å into the Si from interface 1", "bonds_angstrom": {"Si74": 2.363, "Si58": 2.384, "Si75": 2.497}, "bond_angles_degrees": [99, 102, 110], "iao_charge": -0.02, "Si 2p shift, eV": {"HSE06": 0.08, "r²SCAN": -0.03, "PBEsol": -0.02}, "parts_of_PBEsol's_shift_eV": {"initial_state": 0.47, "final_state": -0.49}, "change_eV": {"HSE06": 0.03, "r²SCAN": -0.08, "PBEsol": -0.07}, "parts_of_PBEsol's_change_eV": {"initial_state": 0.42, "final_state": -0.49}, "size_check_eV": -0.01}, {"atom": "Si61", "which": "3.8 Å from the defect's centre", "place": "9.3 Å into the Si from interface 2", "bonds_angstrom": {"Si51": 2.349, "Si49": 2.357, "Si68": 2.374, "Si69": 2.376}, "iao_charge": 0.0, "Si 2p shift, eV": {"HSE06": -0.12, "r²SCAN": -0.13, "PBEsol": -0.13}, "parts_of_PBEsol's_shift_eV": {"initial_state": -0.05, "final_state": -0.08}, "change_eV": {"HSE06": -0.14, "r²SCAN": -0.16, "PBEsol": -0.15}, "parts_of_PBEsol's_change_eV": {"initial_state": -0.08, "final_state": -0.07}, "size_check_eV": 0.0}], "near_atoms_angstrom": {"Si69": [0.3, -1.7, 1.06], "Si50": [1.81, -0.32, -1.01], "Si47": [-1.82, 0.24, -1.03], "Si66": [-0.27, 1.74, 1.14], "Si39": [1.8, 1.67, -2.47], "Si73": [-1.7, -1.75, 2.6], "Si37": [-1.83, -1.74, -2.53], "Si75": [1.73, 1.76, 2.63], "Si61": [0.07, -3.79, -0.02], "Si58": [-0.05, 3.82, -0.01], "Si38": [-2.02, 1.94, -2.62], "Si78": [1.98, -1.89, 2.7], "Si56": [-3.86, 0.03, 0.08], "Si62": [3.89, -0.07, 0.05], "Si74": [-1.96, 1.9, 2.79], "Si42": [2.05, -1.99, -2.67], "Si30": [-0.08, 1.71, -3.9]}, "PBEsol's initial-state changes of the near atoms' lines, with no hole, eV": {"Si69 2p": 0.54, "Si50 2p": 0.37, "Si47 2p": 0.38, "Si66 2p": 0.42, "Si39 2p": 0.24, "Si73 2p": 0.25, "Si37 2p": 0.21, "Si75 2p": 0.21, "Si61 2p": -0.08, "Si58 2p": -0.07, "Si38 2p": -0.06, "Si78 2p": -0.05, "Si56 2p": -0.1, "Si62 2p": -0.1, "Si74 2p": -0.09, "Si42 2p": -0.09, "Si30 2p": -0.03}}, {"charge": "−1", "net_spin_moment_mu_B": 1, "hirshfeld_spins_in_dft's_HSE06": {"Si61": 0.45}, "Fermi levels at which our DFT code's HSE06 has it lowest of the charges that stayed at the defect, in eV over the valence edge of Si where that layer comes nearest, in a gap of 1.13 eV": [0.7, 0.92], "place": "9.3 Å into the Si from interface 2", "new_bonds_angstrom": {"Si47–Si69": 2.57, "Si50–Si69": 2.55, "Si66–Si69": 2.42}, "broken_bonds_angstrom": {"Si61–Si69": 3.45, "Si69–Si73": 2.81, "Si69–Si78": 2.71}, "atoms_with_a_hole": [{"atom": "Si66", "which": "2.3 Å from the defect's centre", "place": "7.8 Å into the Si from interface 1", "bonds_angstrom": {"Si75": 2.348, "Si74": 2.358, "Si58": 2.412, "Si69": 2.421}, "iao_charge": -0.01, "Si 2p shift, eV": {"HSE06": -0.34, "r²SCAN": -0.34, "PBEsol": -0.32}, "parts_of_PBEsol's_shift_eV": {"initial_state": -0.22, "final_state": -0.1}, "change_eV": {"HSE06": -0.4, "r²SCAN": -0.4, "PBEsol": -0.37}, "parts_of_PBEsol's_change_eV": {"initial_state": -0.28, "final_state": -0.09}, "size_check_eV": 0.04}, {"atom": "Si61", "which": "3.9 Å from the defect's centre", "place": "9.2 Å into the Si from interface 2", "bonds_angstrom": {"Si49": 2.345, "Si51": 2.346, "Si68": 2.35}, "bond_angles_degrees": [109, 109, 116], "iao_charge": -0.04, "size_check_eV": 0.01}], "near_atoms_angstrom": {"Si69": [0.04, -0.57, 0.68], "Si47": [-1.8, -0.2, -1.07], "Si50": [1.85, -0.19, -1.09], "Si66": [0.01, 1.71, 1.49], "Si78": [1.75, -1.67, 2.46], "Si73": [-1.75, -1.68, 2.54], "Si39": [1.88, 1.72, -2.55], "Si38": [-1.93, 1.72, -2.52], "Si58": [0.01, 3.65, 0.06], "Si37": [-1.93, -1.96, -2.65], "Si56": [-3.85, -0.05, 0.06], "Si42": [2.01, -1.96, -2.66], "Si62": [3.9, -0.03, 0.03], "Si75": [1.92, 1.91, 2.85], "Si74": [-1.89, 1.9, 2.87], "Si61": [0.01, -3.94, -0.04], "Si30": [-0.05, 1.67, -3.9]}, "PBEsol's initial-state changes of the near atoms' lines, with no hole, eV": {"Si69 2p": 0.57, "Si47 2p": -0.2, "Si50 2p": -0.25, "Si66 2p": -0.28, "Si78 2p": -0.16, "Si73 2p": -0.31, "Si39 2p": -0.1, "Si38 2p": -0.09, "Si58 2p": -0.14, "Si37 2p": -0.25, "Si56 2p": -0.36, "Si42 2p": -0.26, "Si62 2p": -0.36, "Si75 2p": -0.35, "Si74 2p": -0.35, "Si61 2p": -0.17, "Si30 2p": -0.21}}, {"charge": "−2", "net_spin_moment_mu_B": 0, "Fermi levels at which our DFT code's HSE06 has it lowest of the charges that stayed at the defect, in eV over the valence edge of Si where that layer comes nearest, in a gap of 1.13 eV": [0.92, 1.13], "place": "9.3 Å into the Si from interface 2", "new_bonds_angstrom": {"Si50–Si69": 2.63, "Si66–Si69": 2.6}, "broken_bonds_angstrom": {"Si61–Si69": 2.8}, "atoms_with_a_hole": [{"atom": "Si66", "which": "2.2 Å from the defect's centre", "place": "7.9 Å into the Si from interface 1", "bonds_angstrom": {"Si75": 2.357, "Si74": 2.366, "Si58": 2.463, "Si69": 2.597}, "iao_charge": -0.1, "Si 2p shift, eV": {"HSE06": -0.9, "r²SCAN": -0.88, "PBEsol": -0.77}, "parts_of_PBEsol's_shift_eV": {"initial_state": -0.6, "final_state": -0.17}, "change_eV": {"HSE06": -0.95, "r²SCAN": -0.94, "PBEsol": -0.82}, "parts_of_PBEsol's_change_eV": {"initial_state": -0.66, "final_state": -0.16}, "size_check_eV": 0.08}, {"atom": "Si61", "which": "3.6 Å from the defect's centre", "place": "9.3 Å into the Si from interface 1", "bonds_angstrom": {"Si49": 2.366, "Si51": 2.368, "Si68": 2.434}, "bond_angles_degrees": [100, 100, 110], "iao_charge": -0.17, "Si 2p shift, eV": {"HSE06": -1.07, "r²SCAN": -1.05, "PBEsol": -0.9}, "parts_of_PBEsol's_shift_eV": {"initial_state": -0.69, "final_state": -0.21}, "change_eV": {"HSE06": -1.09, "r²SCAN": -1.08, "PBEsol": -0.93}, "parts_of_PBEsol's_change_eV": {"initial_state": -0.72, "final_state": -0.21}, "size_check_eV": 0.16}], "near_atoms_angstrom": {"Si69": [0.03, -0.88, 0.75], "Si47": [-1.79, -0.24, -1.07], "Si50": [1.81, -0.25, -1.07], "Si66": [0.01, 1.62, 1.44], "Si78": [1.76, -1.66, 2.52], "Si73": [-1.74, -1.67, 2.57], "Si39": [1.87, 1.69, -2.51], "Si38": [-1.93, 1.7, -2.5], "Si61": [0.0, -3.59, 0.05], "Si58": [0.01, 3.7, 0.1], "Si56": [-3.84, -0.05, 0.04], "Si37": [-1.95, -1.98, -2.67], "Si62": [3.88, -0.04, 0.02], "Si42": [2.03, -1.98, -2.67], "Si75": [1.89, 1.91, 2.83], "Si74": [-1.87, 1.91, 2.85], "Si30": [-0.06, 1.67, -3.89]}, "PBEsol's initial-state changes of the near atoms' lines, with no hole, eV": {"Si69 2p": 0.41, "Si47 2p": -0.57, "Si50 2p": -0.55, "Si66 2p": -0.66, "Si78 2p": -0.5, "Si73 2p": -0.52, "Si39 2p": -0.3, "Si38 2p": -0.32, "Si61 2p": -0.72, "Si58 2p": -0.38, "Si56 2p": -0.58, "Si37 2p": -0.57, "Si62 2p": -0.58, "Si42 2p": -0.57, "Si75 2p": -0.61, "Si74 2p": -0.6, "Si30 2p": -0.43}}], "agreement_of_the_functionals_on_the_changes": {"margin": 0.1, "all methods": {"on_each_atom's_sign": {"agree": 4, "disagree": 0, "too_close_to_tell": 1}, "on_each_pair's_order": {"agree": 9, "disagree": 0, "too_close_to_tell": 1}}, "r²SCAN against HSE06": {"on_each_atom's_sign": {"agree": 4, "disagree": 0, "too_close_to_tell": 1}, "on_each_pair's_order": {"agree": 9, "disagree": 0, "too_close_to_tell": 1}, "mean_difference": -0.022, "mean_absolute_difference_as_percent_of_the_mean_size": 5.7, "mean_absolute_difference_in_changes_between_atoms_as_percent_of_their_mean_size": 8.9}, "PBEsol against HSE06": {"on_each_atom's_sign": {"agree": 4, "disagree": 0, "too_close_to_tell": 1}, "on_each_pair's_order": {"agree": 9, "disagree": 0, "too_close_to_tell": 1}, "mean_difference": 0.042, "mean_absolute_difference_as_percent_of_the_mean_size": 16.5, "mean_absolute_difference_in_changes_between_atoms_as_percent_of_their_mean_size": 21.6}}, "median minutes for one hole on 32 CPUs, with each functional starting from the last one's orbitals": {"PBEsol": 2.8, "r²SCAN": 4.1, "HSE06": 14.8}, "run_times": ["single points of the ground state in VASP, in PBEsol, then r²SCAN, then HSE06, 4 runs (252 to 253 atoms): 1,359 to 4,396 s each on 32 vCPUs (AMD EPYC).", "single points with a core hole in VASP, in PBEsol, then r²SCAN, then HSE06, 11 runs (252 to 253 atoms): 952 to 1,998 s each on 32 vCPUs (AMD EPYC, Intel Xeon).", "single points with a core hole in VASP, in PBEsol, then r²SCAN, 2 runs (252 atoms): 337 to 594 s each on 32 vCPUs (AMD EPYC, Intel Xeon)."]}